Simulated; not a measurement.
{"material": "Ni(111) on Ti-ended PbTiO₃(100) (tetragonal perovskite structure)", "family": "metal films on oxides and halides", "design": {"metal": "Ni(111)", "substrate": "PbTiO3(100):Ti"}, "interface": "Ni(111) on Ti-ended PbTiO₃(100) (tetragonal perovskite structure)", "metal_structure": "fcc", "model": "A clean film on a clean face, at 0 K. It is strained to a common cell with at least six of its atoms to a layer, and never to a smaller one or a multiple of that, even where the two lattices match, so it usually meets the face at many different sites. The work of adhesion is the work to part them, or twice the metal's surface energy if that is less. The contact angle follows from it by the Young–Dupré equation.", "method": "r²SCAN+rVV10 with PAW at 450 eV, in the DFT code. The learned potential PET-MAD searched for the face's reconstruction and the film's placing, and DFT relaxed the lowest that it found, with the ceramic's lower half held and the film's outer layers rigid. There is no dipole correction. Each material's crystal and surface energy, and an insulator's band edges, were calculated once beforehand, and aren't among this design's timed runs.", "check_against_measurements": {"summary": "The work of adhesion was compared with published wetting, mostly read at second hand (Harding 1970, Ogino 1973, Li 1992, Gladkikh 2015, and others). Nearly all is of liquid drops, whose works were divided by 0.78, the median ratio of the liquids' measured tensions to the calculated surface energies. On 46 pairs, changes were 0.73 J/m² off, against 0.84 for predicting none, but changes of substrate alone were no better than predicting none, and Fe, Co and Ni on silica came out about 1 J/m² too low. So the least change is supported only for a change of metal. A single contact angle, fitted to all pairs, does better, at 0.60. Pairs that reacted in the laboratory were left out, though some are allowed here, such as Ti on MgO. The angle was not scored, and the height and the barrier are unchecked. Three pairs that were found later, on Y₂O₃ and BaTiO₃, were missed by 0.4 to 0.6 J/m², and leave those figures nearly as they are. Only 16 of the listed crystals were compared, so the rest are unchecked, as are films of Sb, Bi and compounds.", "properties": {"work of adhesion": {"bar": "missed, with an error in a change of 0.73 J/m² where at most 0.45 was allowed, and 73% of signs right where 80% were needed", "least_change_taken_as_resolved": "0.8 J/m²"}}, "failed": {"a work of adhesion's change between two substrates": "an error in a change of 0.68 J/m², against a bar of 0.45 and 0.60 for predicting no change"}}, "warnings": ["This face's ending names its highest atoms, or an ionic crystal's highest cation, which needn't make up its whole outer plane.", "A barrier below about 1 eV may be no barrier at all, since r²SCAN's Fermi level stops near its own conduction edge, which lies up to 0.8 eV below HSE06's.", "The pair was screened for reactions by a potential with no spin, which can miss this metal's.", "There is no Hubbard U, and no spin unless the metal is a magnet, so electrons that pass to the oxide's cations are poorly described.", "There is no spin–orbit coupling, which weakens the bonds of metallic bismuth, and lowers the conduction edge of a compound of lead or bismuth."], "work_of_adhesion_J_per_m2": 1.71, "work_to_part_J_per_m2": 1.71, "work_to_part_before_sides_relax_J_per_m2": 2.13, "work_to_part_by_PET_MAD_J_per_m2": 1.33, "given_back_as_sides_relax_J_per_m2": {"film": 0.19, "ceramic": 0.23}, "contact_angle_degrees": 108, "metal_surface_energy_J_per_m2": 2.47, "ceramic_surface_energy_mean_of_both_faces_J_per_m2": 1.07, "first_layer_above_highest_ceramic_atom_angstrom": 1.99, "first_layer_to_nearest_ceramic_atom": {"Ni–Ti": {"least_angstrom": 2.37, "mean_angstrom": 2.75, "film_atoms": 16, "film_atoms_near_the_least": 8, "near_means_within_angstrom": 0.35}, "Ni–O": {"least_angstrom": 1.99, "mean_angstrom": 2.34, "film_atoms": 16, "film_atoms_near_the_least": 9, "near_means_within_angstrom": 0.35}, "Ni–Pb": {"least_angstrom": 4.08, "mean_angstrom": 4.33, "film_atoms": 16, "film_atoms_near_the_least": 12, "near_means_within_angstrom": 0.35}}, "in_the_top_angstrom_of_a_cell_of_the_bare_face": "2 O and 1 Ti", "area_angstrom2": 81.7, "film_principal_strains": [-0.0072, -0.0121], "angle_as_laid_between_film_shortest_in_plane_bond_and_face_shortest_repeat_degrees": 0.0, "k_mesh": [6, 2, 1], "electron_barrier_with_HSE06_edges_eV": 0.95, "ceramic_HSE06_gap_on_its_mesh_eV": 2.93, "barrier_range_over_the_middle_atoms_eV": 0.16, "barrier_definition": "The bulk's HSE06 conduction edge, lined up on the electrostatic potential at the slab's middle atoms, less the slab's r²SCAN+rVV10 Fermi level. The range is the span of those atoms' line-ups. That span is between single sites of a thin, relaxed slab, and isn't the mean's error. In 173 test designs the innermost atoms alone moved the mean by at most about 0.25 eV.", "bulk_HSE06_and_r2SCAN_edges_seconds_on_16_CPUs": 9, "crystals": ["PbTiO₃ is indexed in P4mm, with a = 3.874 Å, c = 4.215 Å, as DFT relaxed it. It started from the Crystallography Open Database's entry 2107521, which PET-MAD relaxed first."], "structure_relaxed_by_PET_MAD": {"cell_angstrom": [[0.0, 4.215, 0.0], [-19.372, 0.0, 0.0], [0.0, 0.0, 28.815]], "elements": ["Ti", "Ti", "Ti", "Ti", "Ti", "O", "O", "O", "O", "O", "O", "O", "O", "O", "O", "Pb", "Pb", "Pb", "Pb", "Pb", "O", "O", "O", "O", "O", "Ti", "Ti", "Ti", "Ti", "Ti", "O", "O", "O", "O", "O", "O", "O", "O", "O", "O", "Pb", "Pb", "Pb", "Pb", "Pb", "O", "O", "O", "O", "O", "Ti", "Ti", "Ti", "Ti", "Ti", "O", "O", "O", "O", "O", "O", "O", "O", "O", "O", "Pb", "Pb", "Pb", "Pb", "Pb", "O", "O", "O", "O", "O", "Ni", "Ni", "Ni", "Ni", "Ni", "Ni", "Ni", "Ni", "Ni", "Ni", "Ni", "Ni", "Ni", "Ni", "Ni", "Ni", "Ni", "Ni", "Ni", "Ni", "Ni", "Ni", "Ni", "Ni", "Ni", "Ni", "Ni", "Ni", "Ni", "Ni", "Ni", "Ni", "Ni", "Ni", "Ni", "Ni", "Ni", "Ni", "Ni", "Ni", "Ni", "Ni", "Ni", "Ni", "Ni", "Ni", "Ni", "Ni", "Ni", "Ni", "Ni", "Ni", "Ni", "Ni", "Ni", "Ni", "Ni", "Ni", "Ni", "Ni", "Ni", "Ni", "Ni", "Ni"], "positions_angstrom": [[-13.59, 2.261, 15.129], [-9.705, 2.27, 15.207], [-5.81, 2.254, 15.094], [-1.918, 2.27, 15.207], [-17.403, 2.262, 15.13], [-13.504, 0.438, 15.197], [-9.808, 0.457, 15.304], [-5.811, 0.438, 15.194], [-1.814, 0.457, 15.304], [-17.492, 0.439, 15.196], [-15.496, 2.549, 15.028], [-11.642, 2.59, 15.2], [-7.724, 2.59, 15.311], [-3.895, 2.59, 15.308], [0.021, 2.591, 15.2], [-15.493, -0.026, 13.217], [-11.631, 0.013, 13.295], [-7.765, -0.017, 13.214], [-3.847, -0.016, 13.211], [0.019, 0.015, 13.297], [-13.508, 2.62, 13.197], [-9.647, 2.613, 13.263], [-5.814, 2.614, 13.206], [-1.978, 2.612, 13.262], [-17.489, 2.62, 13.197], [-13.55, 2.26, 11.255], [-9.697, 2.268, 11.264], [-5.811, 2.264, 11.242], [-1.925, 2.267, 11.264], [-17.444, 2.26, 11.255], [-13.55, 0.497, 11.271], [-9.66, 0.505, 11.294], [-5.812, 0.501, 11.288], [-1.964, 0.504, 11.294], [-17.446, 0.497, 11.271], [-15.497, 2.628, 11.29], [-11.6, 2.627, 11.274], [-7.742, 2.656, 11.288], [-3.88, 2.656, 11.289], [-0.021, 2.626, 11.273], [-15.498, 4.192, 9.332], [-11.623, 4.192, 9.332], [-7.749, 4.192, 9.332], [-3.874, 4.192, 9.332], [0.0, 4.192, 9.332], [-13.56, 2.609, 9.332], [-9.686, 2.609, 9.332], [-5.812, 2.609, 9.332], [-1.937, 2.609, 9.332], [-17.435, 2.609, 9.332], [-13.56, 2.232, 7.343], [-9.686, 2.232, 7.343], [-5.812, 2.232, 7.343], [-1.937, 2.232, 7.343], [-17.435, 2.232, 7.343], [-13.558, 0.454, 7.339], [-9.684, 0.454, 7.339], [-5.81, 0.454, 7.339], [-1.935, 0.454, 7.339], [-17.433, 0.454, 7.339], [-15.497, 2.63, 7.377], [-11.623, 2.63, 7.377], [-7.748, 2.63, 7.377], [-3.874, 2.63, 7.377], [-19.372, 2.63, 7.377], [-15.501, 3.999, 5.5], [-11.626, 3.999, 5.5], [-7.752, 3.999, 5.5], [-3.878, 3.999, 5.5], [-0.003, 3.999, 5.5], [-13.56, 2.619, 5.501], [-9.686, 2.619, 5.501], [-5.811, 2.619, 5.501], [-1.937, 2.619, 5.501], [-17.434, 2.619, 5.501], [-4.513, 6.87, 17.191], [-3.381, 4.771, 17.41], [-7.108, 6.871, 17.191], [-5.81, 4.72, 17.138], [-9.449, 6.883, 17.522], [-8.239, 4.772, 17.408], [-11.847, 6.843, 17.12], [-10.589, 4.727, 17.163], [-14.312, 6.87, 17.436], [-13.127, 4.717, 17.122], [-16.681, 6.869, 17.436], [-15.496, 4.774, 17.428], [-19.143, 6.844, 17.118], [-17.864, 4.717, 17.122], [-21.542, 6.883, 17.522], [-20.403, 4.728, 17.162], [-4.622, 4.042, 19.281], [-3.419, 6.165, 19.371], [-7.002, 4.042, 19.28], [-5.812, 6.153, 19.195], [-9.454, 4.089, 19.378], [-8.204, 6.165, 19.372], [-11.86, 4.043, 19.171], [-10.688, 6.143, 19.321], [-14.262, 4.071, 19.346], [-13.048, 6.146, 19.272], [-16.732, 4.071, 19.346], [-15.497, 6.166, 19.393], [-19.135, 4.042, 19.171], [-17.946, 6.145, 19.272], [-21.541, 4.088, 19.379], [-20.307, 6.142, 19.321], [-4.6, 5.454, 21.314], [-3.39, 3.346, 21.314], [-7.022, 5.454, 21.314], [-5.811, 3.346, 21.314], [-9.443, 5.454, 21.314], [-8.233, 3.346, 21.314], [-11.865, 5.454, 21.314], [-10.654, 3.346, 21.314], [-14.286, 5.454, 21.314], [-13.076, 3.346, 21.314], [-16.708, 5.454, 21.314], [-15.497, 3.346, 21.314], [-19.129, 5.454, 21.314], [-17.919, 3.346, 21.314], [-21.551, 5.454, 21.314], [-20.34, 3.346, 21.314], [-4.6, 6.859, 23.315], [-3.39, 4.751, 23.315], [-7.022, 6.859, 23.315], [-5.811, 4.751, 23.315], [-9.443, 6.859, 23.315], [-8.233, 4.751, 23.315], [-11.865, 6.859, 23.315], [-10.654, 4.751, 23.315], [-14.286, 6.859, 23.315], [-13.076, 4.751, 23.315], [-16.708, 6.859, 23.315], [-15.497, 4.751, 23.315], [-19.129, 6.859, 23.315], [-17.919, 4.751, 23.315], [-21.551, 6.859, 23.315], [-20.34, 4.751, 23.315]]}, "structure_relaxed_by_DFT": {"cell_angstrom": [[0.0, 4.215, 0.0], [-19.372, 0.0, 0.0], [0.0, 0.0, 28.815]], "elements": ["Ti", "Ti", "Ti", "Ti", "Ti", "O", "O", "O", "O", "O", "O", "O", "O", "O", "O", "Pb", "Pb", "Pb", "Pb", "Pb", "O", "O", "O", "O", "O", "Ti", "Ti", "Ti", "Ti", "Ti", "O", "O", "O", "O", "O", "O", "O", "O", "O", "O", "Pb", "Pb", "Pb", "Pb", "Pb", "O", "O", "O", "O", "O", "Ti", "Ti", "Ti", "Ti", "Ti", "O", "O", "O", "O", "O", "O", "O", "O", "O", "O", "Pb", "Pb", "Pb", "Pb", "Pb", "O", "O", "O", "O", "O", "Ni", "Ni", "Ni", "Ni", "Ni", "Ni", "Ni", "Ni", "Ni", "Ni", "Ni", "Ni", "Ni", "Ni", "Ni", "Ni", "Ni", "Ni", "Ni", "Ni", "Ni", "Ni", "Ni", "Ni", "Ni", "Ni", "Ni", "Ni", "Ni", "Ni", "Ni", "Ni", "Ni", "Ni", "Ni", "Ni", "Ni", "Ni", "Ni", "Ni", "Ni", "Ni", "Ni", "Ni", "Ni", "Ni", "Ni", "Ni", "Ni", "Ni", "Ni", "Ni", "Ni", "Ni", "Ni", "Ni", "Ni", "Ni", "Ni", "Ni", "Ni", "Ni", "Ni", "Ni"], "positions_angstrom": [[-13.575, 2.266, 15.071], [-9.707, 2.278, 15.177], [-5.811, 2.248, 15.033], [-1.914, 2.278, 15.178], [-17.418, 2.266, 15.071], [-13.499, 0.457, 15.144], [-9.755, 0.468, 15.285], [-5.811, 0.447, 15.129], [-1.864, 0.468, 15.284], [-17.494, 0.457, 15.144], [-15.497, 2.558, 15.023], [-11.638, 2.587, 15.167], [-7.712, 2.584, 15.245], [-3.91, 2.583, 15.245], [0.017, 2.587, 15.166], [-15.497, 0.001, 13.231], [-11.622, 0.03, 13.27], [-7.77, -0.0, 13.254], [-3.852, -0.0, 13.253], [-0.0, 0.029, 13.271], [-13.516, 2.636, 13.175], [-9.648, 2.626, 13.247], [-5.811, 2.626, 13.175], [-1.974, 2.626, 13.247], [-17.477, 2.636, 13.175], [-13.551, 2.269, 11.247], [-9.684, 2.276, 11.262], [-5.811, 2.269, 11.234], [-1.937, 2.276, 11.262], [-17.442, 2.269, 11.247], [-13.548, 0.502, 11.266], [-9.667, 0.509, 11.289], [-5.811, 0.504, 11.272], [-1.956, 0.509, 11.289], [-17.446, 0.502, 11.266], [-15.497, 2.632, 11.275], [-11.604, 2.638, 11.268], [-7.746, 2.651, 11.274], [-3.876, 2.651, 11.274], [-0.018, 2.638, 11.268], [-15.498, 4.192, 9.332], [-11.623, 4.192, 9.332], [-7.749, 4.192, 9.332], [-3.874, 4.192, 9.332], [0.0, 4.192, 9.332], [-13.56, 2.609, 9.332], [-9.686, 2.609, 9.332], [-5.812, 2.609, 9.332], [-1.937, 2.609, 9.332], [-17.435, 2.609, 9.332], [-13.56, 2.232, 7.343], [-9.686, 2.232, 7.343], [-5.812, 2.232, 7.343], [-1.937, 2.232, 7.343], [-17.435, 2.232, 7.343], [-13.558, 0.454, 7.339], [-9.684, 0.454, 7.339], [-5.81, 0.454, 7.339], [-1.935, 0.454, 7.339], [-17.433, 0.454, 7.339], [-15.497, 2.63, 7.377], [-11.623, 2.63, 7.377], [-7.748, 2.63, 7.377], [-3.874, 2.63, 7.377], [-19.372, 2.63, 7.377], [-15.501, 3.999, 5.5], [-11.626, 3.999, 5.5], [-7.752, 3.999, 5.5], [-3.878, 3.999, 5.5], [-0.003, 3.999, 5.5], [-13.56, 2.619, 5.501], [-9.686, 2.619, 5.501], [-5.811, 2.619, 5.501], [-1.937, 2.619, 5.501], [-17.434, 2.619, 5.501], [-4.517, 6.839, 17.195], [-3.37, 4.731, 17.347], [-7.105, 6.838, 17.194], [-5.812, 4.699, 17.13], [-9.459, 6.851, 17.507], [-8.254, 4.73, 17.346], [-11.855, 6.818, 17.143], [-10.619, 4.715, 17.201], [-14.315, 6.834, 17.41], [-13.12, 4.701, 17.132], [-16.681, 6.834, 17.411], [-15.498, 4.729, 17.388], [-19.141, 6.818, 17.142], [-17.875, 4.701, 17.132], [-21.536, 6.852, 17.507], [-20.376, 4.715, 17.2], [-4.61, 4.041, 19.26], [-3.408, 6.137, 19.351], [-7.012, 4.041, 19.259], [-5.811, 6.155, 19.205], [-9.448, 4.055, 19.365], [-8.214, 6.136, 19.35], [-11.865, 4.034, 19.21], [-10.682, 6.13, 19.321], [-14.272, 4.043, 19.33], [-13.064, 6.138, 19.269], [-16.722, 4.043, 19.33], [-15.497, 6.135, 19.371], [-19.129, 4.034, 19.209], [-17.93, 6.138, 19.269], [-21.546, 4.055, 19.364], [-20.311, 6.13, 19.32], [-4.6, 5.437, 21.315], [-3.389, 3.329, 21.315], [-7.022, 5.437, 21.315], [-5.811, 3.329, 21.315], [-9.443, 5.437, 21.315], [-8.232, 3.329, 21.315], [-11.864, 5.437, 21.315], [-10.654, 3.329, 21.315], [-14.286, 5.437, 21.315], [-13.075, 3.329, 21.315], [-16.707, 5.437, 21.315], [-15.497, 3.329, 21.315], [-19.129, 5.437, 21.315], [-17.918, 3.329, 21.315], [-21.55, 5.437, 21.315], [-20.34, 3.329, 21.315], [-4.6, 6.842, 23.316], [-3.389, 4.734, 23.316], [-7.022, 6.842, 23.316], [-5.811, 4.734, 23.316], [-9.443, 6.842, 23.316], [-8.232, 4.734, 23.316], [-11.864, 6.842, 23.316], [-10.654, 4.734, 23.316], [-14.286, 6.842, 23.316], [-13.075, 4.734, 23.316], [-16.708, 6.842, 23.316], [-15.497, 4.734, 23.316], [-19.129, 6.842, 23.316], [-17.918, 4.734, 23.316], [-21.55, 6.842, 23.316], [-20.34, 4.734, 23.316]]}, "run_times": ["search of a film's placings with PET-MAD (139 atoms): 142 s on 16 vCPUs (AMD EPYC).", "r²SCAN+rVV10 relaxation of a slab (139 atoms): 493 s on 60 vCPUs (AMD EPYC).", "r²SCAN+rVV10 relaxation of a slab, 4 runs (64 to 75 atoms): 78 to 588 s each on 16 vCPUs (AMD EPYC, Intel Xeon).", "r²SCAN+rVV10 levels of a slab (139 atoms): 333 s on 60 vCPUs (AMD EPYC)."]}